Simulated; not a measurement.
{"formula": "HfO2", "space_group": "I4_1/amd", "property": "relaxed structure and formation energy", "method": {"name": "r²SCAN", "program": "dft", "known_error": "On oxides and halides in our tests, it missed measured formation enthalpies by 0.07 eV per atom and volumes by 1% on average. Its competing phases and elements may have used any of our builds. Put on one zero, their energies agreed within 0.13 meV per atom in nine of ten, but about one magnetic run in fifty ended in another state."}, "notes": ["A learned potential took the relaxation's first steps, and DFT finished it. No distortion of lower symmetry was looked for, except any that an order of spins or orbitals brings, so the crystal may be unstable against one.", "The values with spin–orbit coupling rest on a further run, with no atom moved. All the others leave it out.", "The hull is built from a list of measured and predicted phases of these elements, in the same method. Most of those were relaxed by a learned potential and then loosely by DFT, which in a few left the potential's cell as it was.", "In our tests the cohesive energies of 22 transition metals missed by 0.4 eV per atom on average, and a compound carries its elements' errors in proportion.", "The formation energy is relative to hcp Hf and O₂ molecules.", "The gap in r²SCAN is typically 20 to 30% too narrow, by our tests."], "caution": "Some of these results are doubtful; see the notes after them.", "structure": {"origin_choice": 2, "cell": {"a": 3.993, "c": 10.546}, "sites": [["Hf", "4a", 0, 0.75, 0.125], ["O", "8e", 0, 0.25, 0.0771]], "relaxed_in": "r²SCAN", "before_relaxation": {"source": "a calculated one from the Open Quantum Materials Database", "space_group": "I4_1/amd", "origin_choice": 2, "cell": {"a": 3.982, "c": 10.512}, "sites": [["Hf", "4a", 0, 0.75, 0.125], ["O", "8e", 0, 0.25, 0.0771]]}}, "values": {"formation_energy_eV_per_atom": -3.768, "energy_above_hull_meV_per_atom": 33, "cohesive_energy_eV_per_atom": 7.78, "band_gap_eV": 5.03, "gap_is_direct": false, "least_direct_gap_eV": 5.27, "density_g_per_cm3": 8.32, "volume_Å3_per_atom": 14.01, "magnetic_order": "none", "formation_energy_with_spin_orbit_eV_per_atom": -3.764, "band_gap_with_spin_orbit_eV": 5.02, "least_direct_gap_with_spin_orbit_eV": 5.22, "dimensions_of_bonding": 3, "is_polar": false, "nearest_neighbours_Å": {"Hf–O": 2.06}, "neighbours": {"Hf": "6 O (4 at 2.06 and 2 at 2.13 Å)", "O": "3 Hf (2 at 2.06 and 1 at 2.13 Å)"}, "shortest_distances_of_other_pairs_Å": {"Hf–Hf": 3.31}, "lowest_mixture_of_other_formulas": [{"formula": "Hf7O13", "space_group": "P-1", "share_of_atoms": 0.952, "formation_energy_eV_per_atom": -3.582, "structure_is_by_analogy": true}, {"formula": "O2", "space_group": "C2/m", "share_of_atoms": 0.048, "formation_energy_eV_per_atom": -0.028, "structure_is_from": "the Materials Project"}], "energy_above_that_mixture_meV_per_atom": -355}, "measured": ["Measured on HfO2 (phase not stated): band gap 5.8 eV (approximate).", "Measured on HfO2 (phase not stated): band gap 6.0 eV.", "Measured on HfO2 (phase not stated): band gap 5.68 eV.", "Measured on HfO2 (phase not stated): cohesive energy 7.815 eV per atom (heats of formation).", "Measured on HfO2 (phase not stated): cohesive energy 7.98 eV per atom (atomization enthalpy at 298 K, from measured heats, thermochemical cycle).", "Measured on HfO2 (phase not stated): density 10.108 g/cm³ (X-ray diffraction).", "Measured on HfO2 (phase not stated): density 10.2 g/cm³.", "Measured on HfO2 (monoclinic, P21/c): formation enthalpy -1144.7 kJ/mol (298 K).", "Measured on HfO2 (P21/c): formation enthalpy -3.955 eV/atom (298 K, Barin thermochemical tables).", "Measured on HfO2 (P21/c): formation enthalpy -1145 kJ/mol (298 K, Barin thermochemical tables).", "Measured on HfO2 (monoclinic, P21/c): smallest direct gap 5.61 eV (powder, 300 K, diffuse reflectance).", "Measured on HfO2 (phase not stated): smallest direct gap 5.9 eV.", "Measured on HfO2 (P21/c): volume 11.53 Å³/atom (diffraction)."], "notes_on_the_results": {"notes": ["Through its 6 O, Hf shares edges with 4 Hf, and corners with 4 Hf (Hf–O–Hf 152°).", "The crystal lies 33 meV per atom above another structure of this formula, a measured one (COD 1528988) in space group P2_1/c. That structure has a formation energy of −3.802 eV per atom and 11.6 Å³ per atom, and is listed with 12 atoms in its primitive cell. On its own mesh of k-points, that structure's gap is 4.6 eV in r²SCAN.", "The relaxed crystal is itself among the listed phases, one built by analogy.", "No moments survive from a start with parallel spins.", "The band gap is indirect, from the zone-boundary point k = (0, 0, 1) to Γ. The least direct gap lies at a point near k = (0, 0, 0.33). Here k is in the reciprocal axes of the conventional cell."]}, "run_times": {"relaxation_and_ground_state": ["The learned potential PET-MAD, first guess at the structure, which DFT may not use (6 atoms): 11 s on 4 vCPUs (AMD EPYC).", "r²SCAN single point, 3 runs (6 atoms): from 4 s (75 k-points) to 10 s (512 k-points) on 4 vCPUs (AMD EPYC), summing to 23 s.", "r²SCAN relaxation (6 atoms, 128 k-points, 5 steps): 7 s on 4 vCPUs (AMD EPYC).", "r²SCAN single point with band energies, 3 runs (6 atoms, 128 k-points): from 5 s (bands at 10 k-points) to 9 s (bands at 87 k-points) on 4 vCPUs (AMD EPYC), summing to 21 s.", "r²SCAN+SOC single point with band energies (6 atoms, 75 k-points, bands at 10 k-points): 8 s on 4 vCPUs (AMD EPYC).", "Together these used 4.7 vCPU-minutes."]}}